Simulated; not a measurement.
{"material": "amorphous SiO₂/largely crystalline HfO₂ with an oxide layer of 75% Li and 25% Ta", "family": "dipole layers between amorphous silica and largely crystalline hafnia", "design": {"dopant": "Ta", "codopant": "Li", "share": 75}, "added_cations_1e14_per_cm2": {"Li": 5.44, "Ta": 1.81}, "method": "Learned potentials made this structure. NEP89 quenched the two films, and PET-MAD relaxed them, and then, with every mass set to 25 u, melted the middle of the stack at 5000 K, held it at 3200 K for 4.5 ps, cooled it to 1400 K in 9 ps and then to 100 K, and relaxed it. r²SCAN at 500 eV (PAW, Γ point, dipole correction) then relaxed it for up to 12 steps, towards 0.12 eV/Å. Atoms tagged 0 stayed where the potentials put them, and those tagged 2 moved as one body. The undoped stacks' and crystalline oxides' values were calculated beforehand in the DFT code, with the same PAW files. A threshold shift is the vacuum step of a blank, which is the same stack with a layer of HfO₂, less this stack's.", "check_against_measurements": "This method missed its check: for six elements, differences between mean shifts were 0.32 V off, where 0.25 was allowed and predicting no change gives 0.44. That supports a large change's direction, and not its size. The other quantities are unchecked. No measured shift was compared for Li.", "limits": "There is no silicon channel, gate metal or fixed charge, and the layer was put at the interface by hand. The potentials have no explicit long-range electrostatics. PET-MAD's energies favour large dipoles more than r²SCAN's do, so it probably exaggerates differences between layers. The slab's free faces can set its gap. The melt's height is fixed by an assumed volume for each oxide, which the added thickness mostly repeats.", "note": "This is one small glass. Its step scatters from glass to glass by 0.6 to 1.2 V, depending on the layer, so only the mean of many is a prediction. A state's shares are as the DFT code divides it among the atoms, and another division would give other shares.", "zero_of_the_shifts": "The blank only adds HfO₂ to HfO₂, which should shift nothing, yet its vacuum step lies 0.26 ± 0.05 V from that of the stack with no layer, for an unknown cause. So the zero of these shifts is unsure by about that much, and those from the blank were mostly more negative than the measured ones.", "threshold_shift_of_all_cells_V": {"mean": -0.899, "standard_error": 0.077, "cells": 127, "mean_from_the_stack_with_no_layer": -0.644}, "r2SCAN": {"vacuum_step_hafnia_less_silica_eV": 1.324, "slab_gap_eV": 1.977, "highest_filled_state_shares": {"O": 0.94, "Si": 0.0, "Hf": 0.05, "Li": 0.01, "Ta": 0.0}, "lowest_empty_state_shares": {"O": 0.55, "Si": 0.44, "Hf": 0.0, "Li": 0.01, "Ta": 0.0}, "threshold_shift_V": -2.208, "largest_force_left_eV_per_angstrom": 0.084, "dopants": {"Li": {"effective_coordination_number": 3.17, "oxygen_bond_angstrom": 1.946, "share_of_its_oxygens_on_Si": 0.33, "share_of_its_oxygens_on_Hf": 0.67}, "Ta": {"effective_coordination_number": 4.96, "oxygen_bond_angstrom": 1.943, "share_of_its_oxygens_on_Si": 0.2, "share_of_its_oxygens_on_Hf": 0.6}}, "Si_O_Si_bridges": 45, "oxygens_on_one_Si": 5, "O_O_bonds": 0}, "structure_from_the_learned_potentials": {"cell_angstrom": [10.5, 10.5, 28.0], "elements": "O Si O O O O Si O O O Si O O Si O O Si Si Si O O Si O O O Si Si O Si O O O Si O O Si Si O O Si O Si O Si O O O O Si Si O O Si O O Si O O Si O O O O O O O Si O O O Si O O O Hf O O O O O Hf O O Hf O O Hf O O O Hf O O O Hf O O O Hf O Hf O O O O O O O O O O O Hf O O Hf Hf Hf O O Hf O O Hf Hf Hf Hf Hf Hf Hf O O O Hf Hf Hf O O O O O O Hf O O O Li Li Ta Li Li O O O O Li O Li O Ta", "tags": "0100100010110011011101001011001101001001100010000001001000010111011011111122122211121122122121122121112221121222221121222221212221111111211112121111111111111111", "positions_angstrom": [[7.891, 5.193, 6.374], [9.324, 1.86, 10.437], [6.822, 0.282, 8.103], [1.609, 0.13, 8.054], [1.914, 1.465, 10.314], [0.536, 1.276, 5.932], [8.693, 3.921, 7.038], [8.406, 7.182, 8.075], [3.477, 8.861, 11.933], [0.491, 7.145, 7.967], [8.782, 4.7, 10.152], [7.802, 1.732, 9.916], [2.058, 3.404, 5.424], [9.74, 7.282, 9.013], [9.638, 6.111, 10.165], [7.058, 8.898, 9.942], [4.563, 2.6, 8.312], [2.167, 7.952, 11.582], [2.471, 3.062, 13.911], [7.26, 4.927, 10.67], [5.439, 8.671, 7.807], [9.918, 9.455, 11.202], [3.94, 5.146, 5.285], [1.858, 6.798, 5.694], [1.924, 6.653, 12.4], [4.308, 0.776, 5.984], [5.999, 5.778, 11.299], [0.892, 8.991, 11.665], [6.03, 9.64, 8.957], [7.02, 7.79, 5.901], [5.968, 9.632, 12.186], [4.046, 0.945, 11.893], [7.302, 1.797, 8.369], [9.79, 8.748, 9.732], [4.41, 7.724, 5.539], [0.564, 7.515, 6.371], [7.11, 8.644, 11.548], [9.622, 7.086, 5.743], [4.414, 2.258, 5.235], [3.196, 2.103, 11.09], [9.928, 2.981, 17.99], [1.221, 1.483, 8.856], [6.127, 2.892, 8.41], [3.434, 6.524, 6.021], [5.033, 5.142, 12.346], [3.928, 3.719, 7.358], [5.436, 10.142, 5.626], [4.317, 1.161, 7.575], [8.194, 6.815, 6.494], [3.628, 3.622, 5.769], [8.135, 2.38, 7.086], [3.073, 4.512, 14.359], [0.884, 2.815, 6.353], [3.536, 6.479, 7.631], [10.14, 1.563, 9.08], [1.424, 10.497, 6.432], [8.848, 4.271, 8.598], [2.868, 0.084, 5.696], [5.616, 8.594, 6.19], [9.471, 3.414, 10.952], [0.703, 9.109, 6.113], [6.704, 7.138, 11.853], [2.768, 3.13, 12.24], [4.748, 10.022, 9.862], [10.112, 3.799, 6.264], [4.03, 2.725, 9.84], [3.79, 6.825, 9.154], [1.507, 2.741, 7.869], [5.056, 6.27, 9.898], [8.607, 8.974, 12.09], [4.534, 9.962, 11.476], [2.618, 7.508, 9.95], [8.172, 8.881, 16.776], [1.294, 7.864, 15.385], [10.165, 0.623, 21.236], [8.418, 10.006, 20.949], [10.494, 0.596, 19.13], [6.666, 9.684, 22.76], [8.416, 7.283, 20.757], [8.413, 2.033, 20.749], [10.224, 2.56, 15.666], [3.291, 1.879, 14.638], [10.284, 4.61, 15.748], [4.914, 8.537, 22.338], [9.958, 6.045, 19.213], [7.915, 1.111, 16.946], [1.414, 8.539, 22.341], [1.414, 4.76, 20.951], [3.672, 9.927, 15.16], [4.914, 10.007, 20.946], [8.414, 3.284, 22.335], [0.888, 2.826, 14.064], [8.415, 4.758, 20.949], [2.695, 0.571, 18.875], [8.616, 7.388, 18.582], [3.166, 1.992, 22.705], [3.169, 7.243, 22.714], [1.459, 2.026, 16.651], [6.665, 5.872, 21.24], [3.032, 8.197, 18.198], [3.078, 8.305, 16.07], [9.882, 0.349, 15.167], [4.912, 4.759, 20.95], [6.661, 7.244, 22.709], [6.664, 1.992, 22.703], [9.35, 7.36, 14.805], [4.76, 5.445, 16.98], [4.911, 7.284, 20.754], [3.584, 5.794, 19.19], [4.912, 2.033, 20.749], [10.161, 1.99, 22.708], [1.414, 10.008, 20.948], [3.164, 0.623, 21.234], [1.411, 7.286, 20.759], [6.652, 0.94, 14.354], [8.092, 2.196, 18.636], [8.416, 8.536, 22.34], [10.133, 8.988, 15.938], [3.163, 9.685, 22.761], [1.411, 2.035, 20.751], [4.913, 3.284, 22.335], [10.166, 9.683, 22.765], [10.162, 7.241, 22.717], [8.599, 5.621, 15.36], [10.164, 5.874, 21.243], [1.315, 2.206, 18.664], [1.413, 3.286, 22.337], [6.666, 0.621, 21.233], [3.163, 5.874, 21.242], [6.638, 9.883, 17.555], [5.242, 0.943, 16.783], [4.103, 7.015, 14.867], [6.554, 3.248, 18.059], [3.19, 0.9, 16.424], [4.992, 7.247, 18.612], [4.782, 4.198, 18.711], [6.664, 4.432, 22.763], [6.341, 5.81, 19.157], [5.245, 8.448, 16.89], [3.142, 3.145, 18.463], [10.308, 8.476, 18.005], [10.164, 4.431, 22.765], [1.466, 9.369, 18.763], [3.162, 4.432, 22.765], [1.669, 9.918, 16.808], [6.732, 8.41, 18.952], [3.172, 5.264, 12.565], [4.682, 0.661, 14.008], [6.647, 2.105, 15.751], [10.005, 4.928, 17.749], [8.422, 0.312, 13.968], [6.594, 5.878, 14.788], [9.729, 0.594, 11.386], [8.197, 3.207, 15.297], [5.37, 3.405, 15.295], [5.975, 7.741, 15.236], [6.882, 0.63, 19.17], [0.867, 6.662, 14.093], [8.308, 6.021, 17.187], [4.825, 5.257, 15.09]]}, "structure_after_r2SCAN": {"cell_angstrom": [10.5, 10.5, 28.0], "elements": "O Si O O O O Si O O O Si O O Si O O Si Si Si O O Si O O O Si Si O Si O O O Si O O Si Si O O Si O Si O Si O O O O Si Si O O Si O O Si O O Si O O O O O O O Si O O O Si O O O Hf O O O O O Hf O O Hf O O Hf O O O Hf O O O Hf O O O Hf O Hf O O O O O O O O O O O Hf O O Hf Hf Hf O O Hf O O Hf Hf Hf Hf Hf Hf Hf O O O Hf Hf Hf O O O O O O Hf O O O Li Li Ta Li Li O O O O Li O Li O Ta", "tags": "0100100010110011011101001011001101001001100010000001001000010111011011111122122211121122122121122121112221121222221121222221212221111111211112121111111111111111", "positions_angstrom": [[7.891, 5.193, 6.374], [9.341, 1.854, 10.434], [6.822, 0.282, 8.103], [1.609, 0.13, 8.054], [1.909, 1.51, 10.311], [0.536, 1.276, 5.932], [8.693, 3.921, 7.038], [8.406, 7.182, 8.075], [3.487, 8.843, 11.924], [0.491, 7.145, 7.967], [8.818, 4.694, 10.153], [7.819, 1.744, 9.905], [2.058, 3.404, 5.424], [9.74, 7.282, 9.013], [9.67, 6.102, 10.146], [7.104, 8.945, 9.913], [4.563, 2.6, 8.312], [2.186, 7.932, 11.575], [2.715, 3.217, 13.808], [7.296, 4.924, 10.645], [5.439, 8.671, 7.807], [9.948, 9.441, 11.206], [3.94, 5.146, 5.285], [1.858, 6.798, 5.694], [1.983, 6.56, 12.262], [4.308, 0.776, 5.984], [6.065, 5.803, 11.263], [0.916, 8.971, 11.651], [6.03, 9.64, 8.957], [7.02, 7.79, 5.901], [5.986, 9.662, 12.157], [4.047, 0.948, 11.844], [7.302, 1.797, 8.369], [9.803, 8.742, 9.724], [4.41, 7.724, 5.539], [0.564, 7.515, 6.371], [7.135, 8.696, 11.52], [9.622, 7.086, 5.743], [4.414, 2.258, 5.235], [3.221, 2.123, 11.07], [10.316, 3.185, 17.65], [1.221, 1.483, 8.856], [6.127, 2.892, 8.41], [3.434, 6.524, 6.021], [5.159, 5.185, 12.373], [3.928, 3.719, 7.358], [5.436, 10.142, 5.626], [4.317, 1.161, 7.575], [8.194, 6.815, 6.494], [3.628, 3.622, 5.769], [8.135, 2.38, 7.086], [3.249, 4.698, 14.237], [0.884, 2.815, 6.353], [3.536, 6.479, 7.631], [10.138, 1.57, 9.054], [1.424, 10.497, 6.432], [8.848, 4.271, 8.598], [2.868, 0.084, 5.696], [5.616, 8.594, 6.19], [9.503, 3.41, 10.939], [0.703, 9.109, 6.113], [6.748, 7.178, 11.743], [2.97, 3.282, 12.118], [4.746, 9.997, 9.86], [10.112, 3.799, 6.264], [4.035, 2.725, 9.806], [3.791, 6.812, 9.162], [1.507, 2.741, 7.869], [5.05, 6.228, 9.897], [8.625, 8.997, 12.074], [4.528, 9.955, 11.487], [2.64, 7.565, 9.907], [8.56, 9.049, 16.328], [1.744, 7.918, 15.054], [10.586, 0.781, 20.845], [8.838, 10.165, 20.558], [10.91, 0.771, 18.743], [7.086, 9.843, 22.37], [8.837, 7.441, 20.366], [8.834, 2.191, 20.358], [10.49, 2.637, 15.418], [3.636, 2.087, 14.459], [10.688, 4.743, 15.392], [5.335, 8.695, 21.947], [10.383, 6.197, 18.819], [8.417, 1.361, 16.542], [1.834, 8.697, 21.951], [1.834, 4.918, 20.56], [4.058, 10.131, 14.879], [5.335, 10.166, 20.555], [8.835, 3.442, 21.944], [1.151, 2.876, 13.826], [8.836, 4.916, 20.558], [3.093, 0.731, 18.47], [9.017, 7.507, 18.215], [3.586, 2.15, 22.314], [3.59, 7.401, 22.323], [1.754, 2.091, 16.33], [7.085, 6.03, 20.849], [3.464, 8.367, 17.856], [3.502, 8.471, 15.728], [10.286, 0.391, 14.792], [5.333, 4.918, 20.559], [7.082, 7.402, 22.318], [7.084, 2.15, 22.312], [9.769, 7.428, 14.463], [5.16, 5.671, 16.596], [5.331, 7.442, 20.363], [3.99, 5.936, 18.799], [5.333, 2.192, 20.358], [10.582, 2.149, 22.317], [1.835, 10.167, 20.558], [3.585, 0.781, 20.843], [1.832, 7.444, 20.368], [7.004, 1.174, 14.036], [8.487, 2.388, 18.276], [8.837, 8.694, 21.949], [10.574, 9.062, 15.566], [3.584, 9.843, 22.371], [1.832, 2.194, 20.361], [5.334, 3.442, 21.944], [10.587, 9.841, 22.374], [10.582, 7.399, 22.326], [8.966, 5.72, 15.007], [10.585, 6.032, 20.852], [1.69, 2.403, 18.306], [1.833, 3.444, 21.946], [7.087, 0.779, 20.843], [3.584, 6.032, 20.851], [7.072, 10.04, 17.169], [5.674, 1.117, 16.449], [4.527, 7.222, 14.458], [6.951, 3.403, 17.598], [3.557, 1.052, 16.219], [5.415, 7.415, 18.234], [5.167, 4.371, 18.285], [7.084, 4.59, 22.372], [6.764, 5.969, 18.763], [5.666, 8.616, 16.52], [3.576, 3.253, 17.939], [10.684, 8.619, 17.651], [10.584, 4.59, 22.374], [1.855, 9.495, 18.406], [3.583, 4.59, 22.374], [2.05, 10.017, 16.459], [7.155, 8.587, 18.57], [3.274, 5.279, 12.41], [5.061, 0.892, 13.847], [6.996, 2.34, 15.451], [10.428, 5.112, 17.348], [8.674, 0.346, 13.887], [6.967, 6.012, 14.412], [9.772, 0.582, 11.345], [8.546, 3.433, 14.918], [5.714, 3.596, 14.938], [6.446, 7.845, 14.98], [7.322, 0.806, 18.764], [1.285, 6.318, 14.231], [8.68, 6.151, 16.82], [5.166, 5.446, 14.69]]}, "run_times": ["melt and quench of 2 cells with the learned potential PET-MAD, 64 runs (160 atoms): 2,686 to 5,239 s each on 4 vCPUs (AMD EPYC, Intel Xeon).", "r²SCAN relaxation, 127 runs (160 atoms): 99 to 911 s each on 16 vCPUs (AMD EPYC, Intel Xeon).", "HSE06 single point, 3 runs (160 atoms): 622 to 738 s each on 16 vCPUs (Intel Xeon)."]}